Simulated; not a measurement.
{"formula": "KAgTcBr6", "space_group": "P-31c", "property": "effective masses", "method": {"name": "r²SCAN+rVV10 without spin–orbit coupling or phonons, as the bare bands' conductivity masses, averaged over each edge's carriers at 300 K", "program": "The DFT code and BoltzTraP2 26.3.1"}, "notes": ["A carrier's mass is the harmonic mean over directions.", "The distance to the next band is the least at one k-point, among the states within 0.1 eV of the edge.", "The masses are averaged over magnetic domains.", "The moments are held in their order, which a real crystal may have lost at 300 K. Another order, even of nearly the same energy, can halve or double a heavy mass.", "Values are capped at 50 mₑ. A heavier mass is only rough, and the interpolation's noise can make it far too light.", "The remaining notes are on the crystal's structure and ground state.", "Without a U, the gap in r²SCAN+rVV10 of a compound with moments on an open d shell can be several times too narrow.", "r²SCAN+rVV10 can choose the wrong magnetic order, or give one to a crystal that really has none."], "caution": "Some of these results are doubtful; see the notes after them.", "structure": {"cell": {"a": 7.091, "c": 13.104}, "sites": [["K", "2b", 0, 0, 0], ["Ag", "2c", "1/3", "2/3", 0.25], ["Tc", "2d", "2/3", "1/3", 0.25], ["Br", "12i", 0.0346, 0.3888, 0.6378]], "relaxed_in": "r²SCAN+rVV10", "starting_structure": "a calculated one from the Alexandria database"}, "values": {"electron_mass_mₑ": 6.5, "electron_masses_by_direction_mₑ": {"in the ab plane": 4.8, "along c": 22}, "electron_density_of_states_mass_mₑ": 7.1, "effective_density_of_conduction_states_at_300_K_per_cm3": 4.8e+20, "distance_to_the_next_conduction_band_of_its_spin_eV": 0.0, "hole_mass_mₑ": 28, "hole_masses_by_direction_mₑ": {"in the ab plane": 23, "along c": "over 50"}, "hole_density_of_states_mass_mₑ": 18, "effective_density_of_valence_states_at_300_K_per_cm3": 2e+21, "distance_to_the_next_valence_band_of_its_spin_eV": 0.0}, "ground_state": {"method": "r²SCAN+rVV10", "program": "dft", "energy_above_hull_meV_per_atom": 56, "magnetic_order": "antiferromagnetic"}, "notes_on_the_results": {"notes": ["Holes: 23.1 mₑ in the ab plane and 52 along c, with a harmonic mean of 28.4. Their density-of-states mass, with all bands and valleys, is 18.3 mₑ. Two bands of one spin meet at the edge, to within 5 meV.", "The gap of these bands, 1.27 eV, is well under HSE06's, 2.21, so their edges may be other states than the real ones, or have other shapes.", "The magnetic cell is twice as large as the crystal's primitive cell. That folds the bands, so the next band can be the same one, brought from another wavevector."], "on_the_method": {"known_error": "We have no test on magnets or on bands as narrow as its electrons' and holes', whose masses depend strongly on the functional, and whose real carriers often hop as small polarons."}}, "run_times": {"this_property": ["r²SCAN+rVV10 single point with band energies, 8 runs (36 atoms, 54 k-points, spin-polarised): from 23 s (bands at 2 k-points) to 7.5 min (bands at 160 k-points) on 16 vCPUs, summing to 25 min.", "BoltzTraP2, band interpolation and Boltzmann transport (36 atoms, 28 bands, 152 irreducible k-points): 5 s on 4 vCPUs (AMD EPYC).", "Together these used 6.7 vCPU-hours."]}}